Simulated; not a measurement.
{"title": "F• breaking the Si–Si back bond of (*Si)₂SiCl₂, on Si(111), with one Cl on each top Si atom (after 1 Cl₂)", "sort": "a radical's attack on a back bond", "process": "chemical etching, by neutral molecules or atoms in a vacuum, with no ions, light or solvent", "equation": "(*Si)₂SiCl₂ + F(g) → (*Si)SiCl₂F + *Si•", "notation": "A star marks an atom that is bound to the rest of the solid, a dot a dangling bond, and (g) one molecule or atom in the gas.", "surface": "Si(111), with one Cl on each top Si atom. The surface had already been through (*Si)₃SiCl + Cl₂(g) → (*Si)₂SiCl₂ + *SiCl. Each earlier step gave the lowest such product that a search found, whatever its barrier. Cl74 also leans on Si46, at 2.6 Å, which the site's formula leaves out.", "molecules": ["F, fluorine atom"], "series": [{"series": "A radical breaks one of a surface atom's bonds (the surface: Si(111), with one Cl on each top Si atom; the site: 1; the bond: to *Si (a back bond); the atom's end groups: Cl₂; the atom's bonds to the solid: 2; the atom that the radical attacks: the reacting one; the earlier steps: 1 × Cl₂)", "what_changes": "the etchant", "here": "F"}, {"series": "A radical breaks one of a surface atom's bonds (the etchant: F; the atom's end groups: Cl₂; the atom's bonds to the solid: 2; the atom that the radical attacks: the reacting one; the earlier steps: 1 × Cl₂; the kind of bond: one to the solid)", "what_changes": "the surface and its site", "here": "Si(111), with one Cl on each top Si atom; site 1; (*Si)₂SiCl₂; bond to *Si (a back bond)"}, {"series": "A radical breaks one of a surface atom's bonds (the etchant: F; the surface: Si(111), with one Cl on each top Si atom; the site: 1; the atom's end groups at first: Cl; the atom that the radical attacks: the reacting one; the kind of bond: one to the solid; the earlier steps' gas: Cl₂)", "what_changes": "the number of earlier steps on that atom", "here": "1, (*Si)₂SiCl₂, bond to *Si (a back bond)"}], "method": {"slab": "The slab was cut from the bulk crystal, with 3 bilayers and an H-capped back. The lowest bilayer and its H are held. For this record DFT relaxed all but the 27 held atoms of the slab's 74 (Si₅₄H₉Cl₁₁), in a periodic cell of 11.53 by 11.53 Å at 120° (1.15 nm²) that is 27.5 Å high.", "dft": "Plane-wave PAW DFT, with a cutoff of 570 eV (around which the plane waves fade out), a 2×2 mesh of k-points shifted from Γ by 0.5 and 0.5 of a step, Gaussian smearing of 0.01 eV and a dipole correction. Each gas is one molecule in a box, at the same cutoff. Structures were converged on r²SCAN+rVV10's own forces, to 0.03 eV/Å unless a doubt says otherwise, by our optimiser, in which a learned potential only chooses the next point. Each energy is then a single point with a search for lower electronic states, magnetic ones included. The values in HSE06-D3(BJ), rev-vdW-DF2 and RPBE are such single points on r²SCAN+rVV10's structures, and not those methods' own minima or saddles. RPBE has no dispersion term, so can put a state that dispersion binds, as it does a large adsorbed molecule, far too high.", "search": "Paths were searched with the potential PET-MAD (PET-MAD-S 1.6, learned from r²SCAN without spin), with D3(BJ) added. From 2 choices of reacting atoms it relaxed 98 poses with the bonds half made, tried to climb from 5 of them to saddles, and drove the bonds from 10 other starts, and found 5 paths, repeats included. The lowest paths, if any, were then tried in DFT. A lower path, or another reaction altogether, may exist. Any barrier between the gas and the path's start wasn't searched for in DFT. Beside those counts, a second search from 24 new starts, with another learned potential, offered DFT no further path. Paths that begin after some other reaction were refused. That was so for 6 of the first search's tries, so another reaction may come first. The lowest product was also sought by a second search, from new starts. Products with no other broken bond were also sought from every side of the bond. The searches for paths gave DFT none of this step. In a further try DFT led the etchant to the bond along 5 open lines, which PET-MAD had helped to choose. On a line, one of the etchant's atoms was held near points 0.2 Å apart while the rest relaxed roughly, and was then let go. Saddles were sought freely from the humps of any line that ended as asked. Of 5 starts, 5 gave the step's new bonds with no other change, and none took the etchant to another atom or bond. The path that is given came from that try.", "clusters": "A value “on a cluster” is the slab's in HSE06-D3(BJ), plus the named method's less HSE06-D3(BJ)'s on H15Cl3FSi7, which is cut from each structure around the reacting atoms, with H on its 15 cut bonds. A gas is its own cluster. Those runs are the DFT code's, all-electron and scalar-relativistic, with the functionals in x2c-TZVPPall with added diffuse functions, and with no counterpoise correction. CCSD(T) is on restricted Hartree–Fock orbitals, with a frozen core and frozen natural orbitals, in x2c-TZVPPall, and MP2 adds the step to x2c-QZVPPall with diffuse functions, without extrapolating. Whatever the cluster leaves out, such as most of a molecule's binding by dispersion, stays the hybrid's.", "zero_point_terms": "They are harmonic, from the vibrations of 11 atoms at and around the reacting bonds, with all the others held.", "warnings": "The optimiser's points go through the program's interface for dynamics, which can warn of a trajectory's energy whenever the search jumps to an unrelated structure. A real change of electronic state at a given structure shows against its single point, and is then listed as a doubt."}, "known_errors": ["For five abstractions of H from silanes and germane by H or Br atoms in the gas, whose measured activation energies are 0.03 to 0.22 eV, r²SCAN+rVV10 and HSE06-D3(BJ) gave no barrier, and CCSD(T) on r²SCAN+rVV10's paths was 67% too low, so all missed our mark. The highest step of one atom's removal didn't predict the measured activation energies of eight whole etches of Si and SiO₂, and missed our mark. Three of those, all by halogens or their atoms, had a stage for which no path to a stable product was found, and the other five were off by 0.8 eV on average (about 80%).", "In a random 44 steps with a whole barrier, a harder search from another seed moved that by a mean 0.04 eV (3%), and lowered no highest saddle by over 0.05 eV, but in two it found only a barrier 0.3 or 0.5 eV (5 or 48%) higher. Of eight with a partial or stray path, it lowered one by 1.05 eV (75% of those barriers' mean). Of 11 with no barrier, it gave a saddle in one. ", "Energies are electronic ones, extrapolated to no smearing, with no zero-point, thermal or entropy terms and no spin–orbit coupling. They hold for this slab and coverage, and the slab's size wasn't varied for this case.", "A surface that earlier steps prepared may not be in its lowest form. "], "doubts": ["Semilocal DFT spreads an unpaired electron too widely, which usually lowers a radical's barriers, and can remove them.", "Some of these results are doubtful; see the notes after them."], "reacting_bonds": {"mechanism_searched": "The radical binds to the reacting Si atom, and the bond parts. An attack on the bond's other atom is another step.", "site_and_mechanism": "directly", "bonds_to_form": ["Si46–F75"], "bonds_to_break": ["Si46–Si45"]}, "outcome": "No barrier was found along this path. DFT followed it to the reacted state. It starts 0.33 eV below the reactants apart, with the gas's nearest atom 3.2 Å from one of the surface's. The etchant was led in along one line, and was let go 2.2 Å from the atom at which it was aimed. From any point to a later one the energy rose by no more than 0.01 eV. The gas can also stay whole, as the adsorbed complex, and the barrier from that is unknown. A free etchant may well be drawn to another atom first.", "values": [{"quantity": "barrier from the path's start to its end", "definition": "No saddle was found, in r²SCAN+rVV10. The other methods didn't test that.", "eV": {"r²SCAN+rVV10": 0.0}}, {"quantity": "adsorption energy", "definition": "The energy of the adsorbed complex less that of the reactants apart. It's negative where the gas binds, before it reacts. Only places near the reacting sites were searched.", "eV": {"r²SCAN+rVV10": -0.51, "CCSD(T) on a cluster": -0.16, "HSE06-D3(BJ)": -0.27, "rev-vdW-DF2": -0.86, "RPBE": -0.53, "ωB97M-V on a cluster": -0.18}, "agreement": "The slab's 3 methods with dispersion agree on the sign, and span 0.59 eV, or 116% of r²SCAN+rVV10's value. RPBE, without dispersion, has the same sign as r²SCAN+rVV10.", "zero_point_term_to_add_eV": {"r²SCAN+rVV10": 0.02}}, {"quantity": "reaction energy", "definition": "The energy of the path's end less that of the reactants apart. It's negative where the step releases energy. The product is the minimum in which this path ends, and may not be the lowest.", "eV": {"r²SCAN+rVV10": -4.67, "CCSD(T) on a cluster": null, "HSE06-D3(BJ)": -4.13, "rev-vdW-DF2": -4.74, "RPBE": -4.33, "ωB97M-V on a cluster": null}, "agreement": "The slab's 3 methods with dispersion agree on the sign, and span 0.61 eV, or 13% of r²SCAN+rVV10's value. RPBE, without dispersion, has the same sign as r²SCAN+rVV10.", "zero_point_term_to_add_eV": {"r²SCAN+rVV10": 0.05}}, {"quantity": "reaction energy to the lowest product found", "definition": "The same equation's energy, to the lowest product of a separate search over sites and conformers, which a learned potential proposed and DFT relaxed. No path to that product was calculated. This case's series take this value. Its route or site: directly. In it Si45 is bonded to Cl74, Si48, Si54 and Si30; Si46 is bonded to F75, Cl73, Cl64 and Si43; F75 is bonded to Si46. In the lowest product Cl74 bridges Si37 and Si45, which the equation doesn't show.", "eV": {"r²SCAN+rVV10": -5.04, "HSE06-D3(BJ)": -4.5, "rev-vdW-DF2": -5.11, "RPBE": -4.75}, "agreement": "The slab's 3 methods with dispersion agree on the sign, and span 0.61 eV, or 12% of r²SCAN+rVV10's value. RPBE, without dispersion, has the same sign as r²SCAN+rVV10."}], "notes": ["CCSD(T) on a cluster gave no energy for the path's end. A closed shell or a doublet on the cluster can't stand for the slab's spin.", "HSE06-D3(BJ)'s values, and those on a cluster that build on them, are less sure, since the program warned of the path's end (dispersion reference change).", "ωB97M-V on a cluster gave no energy for the path's end. A closed shell or a doublet on the cluster can't stand for the slab's spin."], "states": {"about": "All of these are r²SCAN+rVV10's, unless a key names another method. An atom's number is its place in the cell, and a bonded neighbour is any atom within about 1.3 times the sum of the covalent radii, which at a saddle can be a mere contact. Energies count from the surface before the step, with any arriving gas far away. Bader's charges are left out where their basins were doubtful, and on a slab with covalent bonds between like atoms, where their signs can mislead. Löwdin's are on another scale, and are too positive by the electrons that their orbitals miss, as their mean shows. Atoms' moments are Hirshfeld's. A slab's gap and edges are those of the whole thin slab at its k-points, surface states and underside included, so they aren't the material's own. Those points omit Γ, so they can overstate even the slab's gap, and serve only to compare states. The dipole is the whole cell's, and is positive where its positive end is on top.", "in_order": [{"state": "the surface before the step", "is": "a minimum", "lengths_Å": {"Si46–Si45": 2.42}, "bonded_neighbours_Å": {"Si45": "Si54 2.30, Si48 2.35, Si46 2.42, Si30 2.47", "Si46": "Cl64 2.05, Cl73 2.06, Cl74 2.61, Si45 2.42, Si43 2.42"}, "loewdin_charges_e": {"Si45": -0.02, "Si46": 0.63, "mean of all atoms": 0.05}, "gap_eV": {"r²SCAN+rVV10": 1.47, "HSE06-D3(BJ)": 1.9}, "band_edges_from_the_vacuum_eV": {"r²SCAN+rVV10": {"highest_filled": -6.08, "lowest_empty": -4.61}, "HSE06-D3(BJ)": {"highest_filled": -6.4, "lowest_empty": -4.51}}, "dipole_e_Å": -0.67}, {"state": "the arriving gas", "is": "an atom of F", "bonded_neighbours_Å": {"F75": "none"}, "loewdin_charges_e": {"F75": 0.0, "mean of all atoms": 0.0}, "moments_muB": {"molecule": 1.0, "F75": 1.0}}, {"state": "the adsorbed complex", "is": "a minimum off the path, the lowest that was found with the gas whole, which may lie at another site", "energy_eV": -0.51, "lengths_Å": {"F75–Cl66": 2.21, "F75–Cl69": 3.13}, "bonded_neighbours_Å": {"Cl66": "Si48 2.08", "Cl69": "Si51 2.05", "F75": "none"}, "loewdin_charges_e": {"Cl66": 0.02, "Cl69": -0.16, "F75": -0.32, "mean of all atoms": 0.05}, "moments_muB": {"cell": -1.0, "F75": -0.63, "Cl66": -0.21}, "gap_eV": {"r²SCAN+rVV10": 0.3, "HSE06-D3(BJ)": 0.99}, "dipole_e_Å": -0.99}, {"state": "the path's start", "is": "no minimum, but the outer end of the line along which the etchant was led", "energy_eV": -0.33, "lengths_Å": {"Si46–F75": 4.7, "Si46–Si45": 2.42}}, {"state": "the path's end", "is": "a minimum", "energy_eV": -4.67, "lengths_Å": {"Si46–F75": 1.59, "Si46–Si45": 4.61}, "bonded_neighbours_Å": {"Si45": "Cl74 2.30, Si48 2.30, Si54 2.30, Si30 2.32", "Si46": "F75 1.59, Cl73 2.02, Cl64 2.02, Si43 2.46", "F75": "Si46 1.59"}, "loewdin_charges_e": {"Si45": 0.13, "Si46": 1.12, "F75": -0.46, "mean of all atoms": 0.05}, "gap_eV": {"r²SCAN+rVV10": 0.0, "HSE06-D3(BJ)": 0.0}, "dipole_e_Å": -0.73, "other_bonds_since_the_reactants": "Si45–Cl74 formed, and Si46–Cl74 parted"}]}, "structures": {"about": "Positions in Å of the reacting groups and the atoms that hold them, with the vacuum along +z. The minima and saddles are r²SCAN+rVV10's. The slab is periodic in its plane, so two bonded atoms may be printed a cell apart.", "the path's start": "Si30 3.80 2.23 11.55; Si43 1.70 5.41 14.01; Si45 3.62 2.09 14.01; Si46 3.05 3.97 15.42; Si48 5.64 1.06 14.63; Si54 1.73 0.90 14.58; Cl64 2.18 3.51 17.21; Cl73 4.68 4.91 16.26; Cl74 4.32 4.71 13.25; F75 1.91 5.59 19.68", "the path's end": "Si30 3.83 2.19 11.36; Si43 1.78 5.67 14.34; Si45 3.79 2.00 13.67; Si46 2.45 5.23 16.67; Si48 5.74 1.12 14.54; Si54 1.88 1.02 14.50; Cl64 2.33 3.25 17.08; Cl73 4.21 5.73 17.53; Cl74 4.28 4.17 14.25; F75 1.32 5.91 17.55"}, "notes_on_the_results": {"doubts": ["The layer is crowded, with a Cl of the reacting atom 3.05 Å from another atom's, and the energies include that strain or its relief.", "The program warned of the lowest product in HSE06-D3(BJ) (dispersion reference change).", "In the lowest product the total moment doesn't fit the number of electrons, since levels are partly filled over the k-points. That is no true spin state of one reacting site.", "By the path's end, Si46–Cl74 parted too. The equation doesn't show that, and the energies include it.", "In the path's end the total moment doesn't fit the number of electrons, since levels are partly filled over the k-points. That is no true spin state of one reacting site.", "In the surface before the step Cl74 lies 2.2 Å under Si46, where it may not get directly from the gas.", "In the path's end Cl74 bridges Si37 and Si45, which the equation doesn't show."]}, "run_times": ["search for the lowest product with the learned potential PET-MAD and D3(BJ), 2 runs (74 to 75 atoms): 189 to 251 s each on 16 vCPUs (AMD EPYC).", "r²SCAN+rVV10 relaxation, with the learned potential PET-MAD choosing the steps, 9 runs (72 to 75 atoms): 22 to 4,462 s each on 16 vCPUs (AMD EPYC, AMD EPYC 9755, Intel Xeon).", "r²SCAN+rVV10 single point, with a search for lower electronic states, 14 runs (72 to 75 atoms): 39 to 759 s each on 16 vCPUs (AMD EPYC, AMD EPYC 9755, Intel Xeon, Intel Xeon 6975P-C).", "r²SCAN+rVV10 relaxation of a molecule in the DFT code, with the learned potential PET-MAD choosing the steps, 2 runs (1 to 2 atoms): 10 to 19 s each on 8 vCPUs (AMD EPYC).", "r²SCAN+rVV10 single point of a molecule in the DFT code, with a search for lower electronic states, 2 runs (1 to 2 atoms): 13 to 22 s each on 8 vCPUs (AMD EPYC).", "relaxations with the learned potential PET-MAD and D3(BJ) (74 atoms): 126 s on 8 vCPUs (AMD EPYC).", "search for the step's paths with the learned potential PET-MAD and D3(BJ), 2 runs (75 atoms): 1,486 to 1,978 s each on 16 vCPUs (Intel Xeon).", "starts for a second search with the learned potential PET-MAD and D3(BJ), 2 runs (75 atoms): 129 to 133 s each on 8 vCPUs (AMD EPYC, Intel Xeon).", "searches for saddles and their ends with a learned potential, and not DFT, 2 runs (75 atoms): 6 to 11 s each on one shared H100.", "r²SCAN+rVV10 search for saddles and their ends in the DFT code, with the learned potential PET-MAD choosing the steps, 2 runs (75 atoms): 1,533 to 5,699 s each on 16 vCPUs (AMD EPYC, Intel Xeon).", "rev-vdW-DF2 single point of a molecule in the DFT code, with a search for lower electronic states (1 atoms): 17 s on 8 vCPUs (AMD EPYC).", "RPBE single point of a molecule in the DFT code, with a search for lower electronic states (1 atoms): 8 s on 8 vCPUs (AMD EPYC).", "HSE06-D3(BJ) single point of a molecule in the DFT code, with a search for lower electronic states (1 atoms): 10 s on 8 vCPUs (AMD EPYC).", "rev-vdW-DF2 single point, with a search for lower electronic states, 4 runs (74 to 75 atoms): 70 to 355 s each on 16 vCPUs (AMD EPYC, AMD EPYC 9R45, Intel Xeon).", "RPBE single point, with a search for lower electronic states, 4 runs (74 to 75 atoms): 48 to 68 s each on 16 vCPUs (AMD EPYC, Intel Xeon).", "HSE06-D3(BJ) single point, with a search for lower electronic states, 2 runs (74 to 75 atoms): 433 to 443 s each on 16 vCPUs (AMD EPYC, Intel Xeon).", "r²SCAN+rVV10 force constants by finite differences in the DFT code, 10 runs (74 to 75 atoms): 549 to 2,628 s each on 16 vCPUs (AMD EPYC 9755).", "r²SCAN+rVV10 force constants by finite differences in the DFT code (1 atoms): 24 s on 8 vCPUs (AMD EPYC).", "HSE06-D3(BJ) single point, with a search for lower electronic states, 2 runs (75 atoms): 16 to 22 s each on one H100.", "rev-vdW-DF2 single points on 3 structures in the DFT code, with a search for lower electronic states (75 atoms): 442 s on 16 vCPUs (Intel Xeon).", "RPBE single points on 3 structures in the DFT code, with a search for lower electronic states (75 atoms): 385 s on 16 vCPUs (AMD EPYC).", "HSE06-D3(BJ) single points on 3 structures in the DFT code, with a search for lower electronic states (75 atoms): 55 s on one H100.", "search for open lines to the bond with the learned potential PET-MAD and D3(BJ) (75 atoms): 1,098 s on 16 vCPUs (AMD EPYC).", "r²SCAN+rVV10 search for a direct attack in the DFT code, with the learned potential PET-MAD choosing the steps, 5 runs (75 atoms): 934 to 5,955 s each on 16 vCPUs (AMD EPYC, Intel Xeon).", "first guesses at the step's saddles with the learned potential PET-MAD and D3(BJ) (75 atoms): 127 s on 16 vCPUs (Intel Xeon).", "relaxations with a learned potential, and not DFT (75 atoms): 16 s on one shared H100.", "checks of the proposed structures with the learned potential PET-MAD and D3(BJ) (75 atoms): 21 s on 8 vCPUs (AMD EPYC).", "search for an intact product with the learned potential PET-MAD and D3(BJ) (75 atoms): 196 s on 16 vCPUs (Intel Xeon).", "rev-vdW-DF2 single points on 2 structures in the DFT code, with a search for lower electronic states (75 atoms): 157 s on 16 vCPUs (AMD EPYC).", "RPBE single points on 2 structures in the DFT code, with a search for lower electronic states (75 atoms): 143 s on 16 vCPUs (AMD EPYC).", "HSE06-D3(BJ) single points on 2 structures in the DFT code, with a search for lower electronic states (75 atoms): 39 s on one H100.", "single points of a molecule or a capped cluster in HSE06-D3(BJ), ωB97M-V, r²SCAN+rVV10, in a triple-zeta basis, in the DFT code, 3 runs (1 to 26 atoms): 3 to 318 s each on 8 vCPUs (AMD EPYC, Intel Xeon).", "CCSD(T) of a molecule or a capped cluster in a triple-zeta basis, with MP2 in a quadruple-zeta one, in the DFT code, 2 runs (25 to 26 atoms): 113 to 1,262 s each on 32 vCPUs (AMD EPYC).", "CCSD(T) of a molecule or a capped cluster in a triple-zeta basis, with MP2 in a quadruple-zeta one, in the DFT code (1 atoms): 5 s on 8 vCPUs (AMD EPYC)."]}